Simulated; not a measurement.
{"formula": "Bi2O3", "space_group": "Pbcn", "property": "spin–orbit splittings at the band edges", "method": {"name": "r²SCAN with spin–orbit coupling", "program": "dft", "known_error": "In our tests on 11 semiconductors with no atom heavier than tellurium, r²SCAN's split-off energies were typically 5% under the measured ones (in Carrier and Wei, arXiv:cond-mat/0403409), while its gaps are usually too narrow, and its spin splittings have had only one test against measurement (Sakano et al., arXiv:1205.3005)."}, "notes": ["The bands, and so the gap, were made self-consistent with spin–orbit coupling, with no atom moved.", "The crystal has an inversion, which with time reversal keeps every level twofold, so no band's spins are split.", "Coordinates of k are in the reciprocal axes of the conventional cell.", "The remaining notes are on the crystal's structure and ground state.", "Without spin–orbit coupling, a wide gap in r²SCAN+rVV10 of an oxide of Bi is typically within about 10% of the measured edge of absorption.", "With spin–orbit coupling a gap in r²SCAN+rVV10 is usually too narrow, so it needn't be nearer the real one than the gap without."], "structure": {"cell": {"a": 9.997, "b": 5.649, "c": 6.034}, "sites": [["Bi", "8d", 0.1029, 0.2463, 0.0333], ["O", "4c", 0, 0.5546, 0.25], ["O", "8d", 0.0998, 0.1284, 0.4063]], "relaxed_in": "r²SCAN+rVV10", "starting_structure": "a calculated one from the Alexandria database"}, "values": {"r²SCAN_gap_without_the_coupling_eV": 2.75, "r²SCAN_gap_with_the_coupling_eV": 2.36, "valence_top_at": "near k = (0, 0.08, 0)", "conduction_bottom_at": "near k = (0, 0.5, 0.25)", "valence_spin_splitting_meV": 0, "valence_spin_splitting_coefficient_α_eV_Å": 0, "conduction_spin_splitting_meV": 0, "conduction_spin_splitting_coefficient_α_eV_Å": 0}, "measured": ["Measured on Bi2O3 (phase not stated): band gap 2.8 eV (300 K, direct).", "Measured on Bi2O3 (α, monoclinic, P21/c): band gap 2.85 eV.", "Measured on Bi2O3 (phase not stated): band gap 2.8 eV (n-type electrode)."], "ground_state": {"method": "r²SCAN+rVV10", "program": "dft", "energy_above_hull_meV_per_atom": 48, "magnetic_order": "none"}, "notes_on_the_results": {"notes": ["Without the coupling, neither edge is a threefold level that lies clear of the other bands, so no split-off energy is given.", "The remaining notes are on the crystal's structure and ground state.", "The crystal lies 48 meV per atom above another structure of this formula, a measured one (COD 1526458) in space group P2_1/c."]}, "run_times": {"this_property": ["r²SCAN single point, 2 runs (20 atoms): 12 s (36 k-points) and 22 s (120 k-points) on 4 vCPUs (AMD EPYC).", "r²SCAN single point with band energies (20 atoms, 36 k-points, bands at 67 k-points): 12 s on 16 vCPUs (AMD EPYC).", "r²SCAN single point with band energies (20 atoms, 36 k-points, bands at 24 k-points): 18 s on 4 vCPUs (AMD EPYC).", "r²SCAN+SOC single point with band energies (20 atoms, 36 k-points, with a search for the band edges over many further k-points): 21 s on 16 vCPUs (AMD EPYC).", "Together these used 12 vCPU-minutes."]}}